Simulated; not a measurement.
{"formula": "HfZr5In6", "space_group": "Immm", "property": "optical response and colour of a metal", "method": {"name": "r²SCAN", "program": "dft", "known_error": "In our tests on 21 metals, its reflectance near 633 nm missed the measured one by 4 percentage points in the median, but by 19 to 28 in copper, TiN and AuAl₂, and in an earlier test by 38 in VN."}, "notes": ["The spectrum is that of independent particles, without local fields or spin–orbit coupling. The free electrons' damping isn't calculated, but taken as 0.1 eV. The transitions between bands are smeared by 0.1 eV, and their lifetimes, which would smooth peaks and dips, are left out.", "A reflectance is a flat surface's at normal incidence, and the colour is that of its mirror reflection in daylight. They and ε are means over polarisations. The film is free-standing and has that mean ε, and the sunlight is AM1.5G. The sphere is far smaller than the wavelength, and a value for a range is a mean over photon energy.", "The lowest plasmon is taken as the first energy at which ε₁ rises through zero with an ε₂ under 2, or under 5 if that zero is sharp. The strongest peak of energy loss can lie far higher. Over 8 eV ε₁ often grazes zero, so the plasmon can be many eV wide, and another zero could have counted. Its energy hasn't been tested against measurement."], "structure": {"cell": {"a": 4.438, "b": 8.862, "c": 13.323}, "sites": [["Hf", "2a", 0, 0, 0], ["Zr", "2d", 0.5, 0, 0.5], ["Zr", "4i", 0, 0, 0.3331], ["Zr", "4j", 0.5, 0, 0.1651], ["In", "4h", 0, 0.25, 0.5], ["In", "8l", 0, 0.25, 0.1664]], "relaxed_in": "r²SCAN", "starting_structure": "a calculated one from the Alexandria database"}, "values": {"unscreened_plasma_energy_of_free_electrons_eV": 4.71, "least_unscreened_plasma_energy_over_polarisations_eV": 3.97, "polarisation_of_plasmon_and_onset": "along a", "lowest_plasmon_eV": 14.29, "interband_onset_eV": null, "reflectance_percent": {"450 nm": 45, "550 nm": 45, "633 nm": 49, "650 nm": 49}, "permittivity_at_633_nm": {"ε1": 3.2, "ε2": 17}, "interband_ε2": {"0.5 eV": 23, "0.75 eV": 16, "1 eV": 13, "1.25 eV": 19, "1.5 eV": 19, "2 eV": 17, "3 eV": 16, "5 eV": 13}, "colour_CIELAB": {"L*": 73, "a*": 3, "b*": 1, "C*": 3}, "sunlight_absorbed_by_an_opaque_piece_percent": 47, "daylight_through_a_10_nm_film_percent": 29, "width_of_hyperbolic_range_eV": 0.0, "absorption_of_a_small_sphere_in_water_um2_per_um3": {"400 to 700 nm": 14, "700 to 1350 nm": 6.8}, "mean_interband_ε2_from_800_to_2500_nm": 17}, "ground_state": {"method": "r²SCAN", "program": "dft", "energy_above_hull_meV_per_atom": 0, "magnetic_order": "none"}, "notes_on_the_results": {"notes": ["The free electrons' plasma energy is 4.71 eV (5.2 along a, 4.0 along b and 4.9 along c). The plasmon is given for light polarised along a, where the crystal conducts best. That polarisation's ε₁ first rises through zero at 1.23 eV, but with an ε₂ of 16 that is too damped to count as a plasmon. The lowest zero that is sharp, or has little loss, is the plasmon at 14.29 eV.", "Up to 8 eV, the mean ε₂ of the transitions between bands has a local peak of 20 at 1.4 eV. For light polarised along a, the ε₂ of the transitions between bands is already over 1 at 0.3 eV, the lowest energy that is looked at, so no onset is given. A clear window, in which it stays under 1 just above the plasmon, is looked for only where the plasmon lies under 5 eV.", "The absorption of a small sphere of it in water has no strong, clear peak between 0.5 and 5 eV, but rises to 39 μm² per μm³ by 5 eV. The sphere's plasmon needs ε₁ near −3.5 and a small ε₂.", "From 3.81 eV to 5.24 eV, ε₁ is negative for one polarisation and positive for another, and that is the widest of several such stretches. But to count as hyperbolic it has to be larger in size than ε₂ in both, and no such range is 0.05 eV wide. Within that stretch it comes nearest at 4.96 eV, where ε is −3.5 + 14i along a, 3.0 + 11i along b and −3.6 + 13i along c."]}, "run_times": {"this_property": ["r²SCAN single point with independent-particle optics (12 atoms, 288 k-points, 144-point k-mesh for the optics, 189 bands, k·p interpolation between the k-points): 3.4 min on 4 vCPUs (AMD EPYC)."]}}